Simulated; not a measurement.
{"formula": "Zr3CN2", "space_group": "Immm", "property": "vacancy", "of": {"defect": "Zr vacancy", "site": ["Zr", "2a", 0, 0, 0], "charge": 0}, "method": {"name": "r²SCAN supercell, relaxed in a fixed cell", "program": "dft", "known_error": "In 25 pure metals the vacancy's energy was 0.3 eV from the measured one on average and up to 1.1 eV off; no alloy or metallic compound was checked, and of magnetic compounds only two oxides, whose O vacancies were 0.3 and 0.9 eV too high."}, "notes": ["It is in a supercell of 54 atoms that repeats every 9.8 Å.", "In the compound the chemical potential of Zr is at most its element's, and wherever it is lower, the vacancy costs less by as much.", "An element's sites are numbered in the order in which the structure lists them."], "values": {"formation_energy_with_its_atom_put_in_its_element_eV": 4.37, "the_same_with_no_atom_moved_eV": 5.41, "element_as": "ω-Zr (space group P6/mmm, lower in r²SCAN than its usual form)", "change_of_net_moment_muB": 0.0}, "structure": {"cell": {"a": 3.273, "b": 4.622, "c": 9.837}, "sites": [["Zr", "2a", 0, 0, 0], ["Zr", "4i", 0, 0, 0.3359], ["C", "2d", 0.5, 0, 0.5], ["N", "4j", 0.5, 0, 0.1656]], "relaxed_in": "r²SCAN", "starting_structure": "a calculated one from the Alexandria database"}, "ground_state": {"method": "r²SCAN", "program": "dft", "energy_above_hull_meV_per_atom": 0, "magnetic_order": "none"}, "notes_on_the_results": {"notes": ["Of the sites that DFT relaxed, the cheapest is Zr1.", "Relaxing moves the nearest atoms: 4 N by 0.13 Å outwards; 2 C by 0.07 Å outwards.", "A learned potential (PET-OMat) gave DFT its first guesses, and found no other low minimum by pushing the atoms around this vacancy. Also relaxed: Zr2, 0.07 eV higher (its largest move is N's 0.13 Å)."]}, "run_times": {"this_property": ["The learned potential PET-OMat, relaxations of a supercell with a vacancy (53 atoms, 2 defect positions): 22 s on 16 vCPUs (Intel Xeon).", "r²SCAN relaxation in a fixed cell, 3 runs (3×3×3 k-mesh, 4 steps): from 13 s (54 atoms) to 36 s (53 atoms) on 16 vCPUs, summing to 67 s.", "r²SCAN single point, 8 runs (53 atoms): from 12 s (3×3×3 k-mesh) to 64 s (6×6×6 k-mesh) on 16 vCPUs, summing to 4.1 min.", "r²SCAN single point, 2 runs (6 atoms): 7 s (243 k-points) and 21 s (1,944 k-points) on 4 vCPUs (Intel Xeon).", "Together these used 91 vCPU-minutes.", "Its runs, timed or not, include those on the perfect crystal, but not any shared ones behind its element's energy."]}}